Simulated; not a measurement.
{"formula": "GaSb4F13", "space_group": "I-4", "property": "band gap under pressure", "method": {"name": "r²SCAN, from cells of slightly less and more volume with the shape and atoms relaxed, at 0 K", "program": "dft", "known_error": "In our tests of r²SCAN on nine mostly stiff crystals without moments, the gap's dE/d ln V was on average 1.0 eV from the measured one and its dE/dP 7 meV per GPa, though a soft crystal's error per GPa can be many times that."}, "notes": ["The slopes leave out spin–orbit coupling, which can change them.", "The remaining notes are on the crystal's structure and ground state.", "The gap of a halide in r²SCAN is typically 25 to 35% too narrow, by our tests."], "caution": "Some of these results are doubtful; see the notes after them.", "structure": {"cell": {"a": 9.554, "c": 6.341}, "sites": [["Ga", "2a", 0, 0, 0], ["Sb", "8g", 0.0251, 0.2979, 0.4984], ["F", "2c", 0, 0.5, 0.25], ["F", "8g", 0.0689, 0.8508, 0.6674], ["F", "8g", 0.0847, 0.3688, 0.9005], ["F", "8g", 0.0981, 0.7693, 0.2749]], "relaxed_in": "r²SCAN", "starting_structure": "a guess, made by putting other elements into another crystal's structure, and relaxing or resizing it with learned potentials"}, "values": {"gap_slope_with_pressure_meV_per_GPa": -182, "gap_slope_with_log_volume_eV": 4.07, "least_direct_gap_slope_with_log_volume_eV": 3.43, "hydrostatic_bulk_modulus_GPa": 22.4}, "ground_state": {"method": "r²SCAN", "program": "dft", "energy_above_hull_meV_per_atom": 99, "band_gap_eV": 5.13, "band_gap_with_spin_orbit_eV": 5.08, "magnetic_order": "none"}, "notes_on_the_results": {"notes": ["With 2% less and more volume (steps of 0.02 in ln V), and the shape and atoms relaxed, the pressure changes by +0.48 and −0.42 GPa, which is a bulk modulus of 22.4 GPa. Each 1% of volume changes a by 0.42% and c by 0.16%.", "The r²SCAN gap changes by −81 meV when squeezed and by +81 meV when stretched, so dE/d ln V is 4.07 eV and dE/dP is −181.9 meV per GPa.", "The least direct gap changes by −69 meV when squeezed and by +68 meV when stretched, so its dE/d ln V is 3.43 eV and its dE/dP is −153.5 meV per GPa.", "Its elastic constants didn't settle whether the structure is mechanically stable, and these results are for it with its symmetry kept."]}, "run_times": {"this_property": ["r²SCAN relaxation in a fixed cell, 5 runs (18 atoms, 160 k-points): from 10 s (1 step) to 32 s (6 steps) on 16 vCPUs (AMD EPYC), summing to 92 s.", "r²SCAN single point with band energies, 2 runs (18 atoms, 32 k-points, bands at 38 k-points): 26 to 28 s each on 4 vCPUs (AMD EPYC).", "r²SCAN single point with band energies (18 atoms, 32 k-points, bands at 38 k-points): 10 s on 16 vCPUs (AMD EPYC).", "Together these used 31 vCPU-minutes."]}}